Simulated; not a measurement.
{"formula": "V2BC", "space_group": "Cmcm", "property": "electric field gradients and quadrupole couplings", "method": {"name": "r²SCAN", "program": "dft", "known_error": "In our tests on 74 crystals, 83 quadrupole couplings of various elements lay typically 10% from the measured ones, and within 25% four times in five, though small ones can be far off."}, "notes": ["The gradients are for atoms at rest. Vzz is the tensor's principal value of largest size. A coupling is the size of eQVzz/h, for the isotope's tabulated quadrupole moment Q (Stone, IAEA, INDC(NDS)-0833, 2021). A site's number counts its element's sites in the structure's order."], "caution": "Some of these results are doubtful; see the notes after them.", "values": {"sites": {"V1": {"Vzz_1e21_V_per_m2": -3.67, "asymmetry": 0.08, "isotope": "51V", "quadrupole_coupling_size_MHz": 4.61, "highest_NQR_line_MHz": 0.987}, "V2": {"Vzz_1e21_V_per_m2": -1.86, "asymmetry": 0.07, "isotope": "51V", "quadrupole_coupling_size_MHz": 2.34, "highest_NQR_line_MHz": 0.501}, "B": {"Vzz_1e21_V_per_m2": 0.34, "asymmetry": 0.55, "Vzz_axis": "along b", "isotope": "11B", "quadrupole_coupling_size_MHz": 0.329, "highest_NQR_line_MHz": 0.173}, "C": {"Vzz_1e21_V_per_m2": -1.32, "asymmetry": 0.04}}}, "structure": {"cell": {"a": 2.988, "b": 16.55, "c": 2.942}, "sites": [["V", "4c", 0, 0.0715, 0.25], ["V", "4c", 0, 0.309, 0.25], ["B", "4c", 0, 0.4702, 0.25], ["C", "4c", 0, 0.189, 0.25]], "relaxed_in": "r²SCAN", "starting_structure": "a calculated one from the Alexandria database"}, "ground_state": {"method": "r²SCAN", "program": "dft", "energy_above_hull_meV_per_atom": 46, "magnetic_order": "none"}, "notes_on_the_results": {"notes": ["By Löwdin's projections, B's p orbital along the axis of Vzz holds 0.94 electrons, and the two across it 0.91 each on average. These counts move charge from anions to cations, so they compare only between sites with like neighbours, and to about 0.03 electron. In our tests an imbalance of under 0.2 electron followed the gradient poorly.", "At V1, V2 and C, a coarser mesh of k-points may change the gradient by up to a quarter, or by 0.04 × 10²¹ V/m² where it is small."]}, "run_times": {"this_property": ["r²SCAN single point with electric field gradients, 2 runs (8 atoms): 10 s (2,700 k-points) and 18 s (5,400 k-points) on 16 vCPUs (AMD EPYC).", "r²SCAN single point (8 atoms, 1,152 k-points): 18 s on 4 vCPUs (AMD EPYC).", "Together these used 8.7 vCPU-minutes."]}}